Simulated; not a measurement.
{"formula": "Mn5Co", "space_group": "Cmmm", "property": "relaxed structure and formation energy", "method": {"name": "r²SCAN", "program": "dft", "known_error": "On magnetic metals in our tests, it missed measured formation enthalpies by 0.08 eV per atom and volumes by 2% on average. Its competing phases and elements may have used any of our builds. Put on one zero, their energies agreed within 0.13 meV per atom in nine of ten, but about one magnetic run in fifty ended in another state."}, "notes": ["A learned potential took the relaxation's first steps, and DFT finished it. No distortion of lower symmetry was looked for, except any that an order of spins or orbitals brings, so the crystal may be unstable against one.", "The hull is built from a list of measured and predicted phases of these elements, in the same method. Most of those were relaxed by a learned potential and then loosely by DFT, which in a few left the potential's cell as it was.", "In our tests the cohesive energies of 22 transition metals missed by 0.4 eV per atom on average, and a compound carries its elements' errors in proportion.", "The states at the Fermi level are averaged over about 0.1 eV.", "A label such as Mn1 counts that element's sites, in the structure's order.", "The formation energy is relative to antiferromagnetic δ-Mn (lower in r²SCAN than its usual form) and ferromagnetic fcc Co (lower in r²SCAN than its usual form).", "Our list of phases has no other structure of this formula, so none was compared.", "r²SCAN puts the magnetic metals Cr, Fe and Co too low in energy beside many of their compounds, so one that has been made can seem unstable, most of all where that element is among its competing phases. In our tests, the formation energies of CoSb, Co₂P, Zr₂Co, HfCo₂, FeGe, FeSi and Cr₃Si lay about 0.1 to 0.2 eV per atom above measured ones, but those of Pt's alloys with Cr or Fe (CrPt₃, FePt, FePt₃ and Fe₃Pt) lay about as far below.", "r²SCAN can give a metal moments that are too large, or that the real one lacks, and can choose the wrong order.", "r²SCAN's large moments on Mn made several metals' volumes over 5% too large in our tests."], "caution": "Some of these results are doubtful; see the notes after them.", "values": {"formation_energy_eV_per_atom": -0.055, "energy_above_hull_meV_per_atom": 58, "cohesive_energy_eV_per_atom": 3.53, "band_gap_eV": 0.0, "states_at_fermi_level_per_eV_per_atom": 0.62, "unenhanced_sommerfeld_coefficient_mJ_per_K2_per_mol_of_atoms": 1.47, "density_g_per_cm3": 6.79, "volume_Å3_per_atom": 13.59, "magnetic_order": "antiferromagnetic", "kind_of_order_is_decided_in_this_method": true, "net_moment_μB_per_formula_unit": 0.0, "dimensions_of_bonding": 3, "is_polar": false, "nearest_neighbours_Å": {"Mn–Co": 2.56, "Mn–Mn": 2.57}, "neighbours": {"Mn1": "8 Mn (4 at 2.57 and 4 at 2.91 Å) and 4 Co at 2.61 Å", "Mn2": "10 Mn (8 at 2.57 to 2.67 and 2 at 3.02 Å) and 2 Co at 2.92 Å", "Mn3": "2 Co at 2.56 Å and 10 Mn at 2.61 to 3.02 Å", "Co": "12 Mn (4 at 2.56, 4 at 2.61 and 4 at 2.92 Å)"}, "shortest_distances_of_other_pairs_Å": {"Co–Co": 3.13}, "lowest_mixture_of_other_formulas": [{"formula": "Mn2Co", "space_group": "I4/mmm", "share_of_atoms": 0.5, "formation_energy_eV_per_atom": -0.227, "structure_is_from": "our own calculations"}, {"formula": "Mn", "share_of_atoms": 0.5}], "energy_above_that_mixture_meV_per_atom": 58}, "structure": {"cell": {"a": 3.126, "b": 12.5, "c": 4.174}, "sites": [["Mn", "2a", 0, 0, 0], ["Mn", "4i", 0, 0.3367, 0], ["Mn", "4j", 0, 0.1618, 0.5], ["Co", "2c", 0.5, 0, 0.5]], "relaxed_in": "r²SCAN", "before_relaxation": {"source": "a calculated one from the Alexandria database", "space_group": "Amm2", "cell": {"a": 3.97, "b": 2.488, "c": 12.925}, "sites": [["Mn", "2a", 0, 0, 0], ["Mn", "2a", 0, 0, 0.3316], ["Mn", "2a", 0, 0, 0.6654], ["Mn", "2b", 0.5, 0, 0.1099], ["Mn", "2b", 0.5, 0, 0.442], ["Co", "2b", 0.5, 0, 0.7781]]}}, "notes_on_the_results": {"notes": ["The crystal's relaxation moved far from the starting structure.", "The crystal's relaxation began in space group Amm2 with 6 atoms in the primitive cell, and ended within 0.03 Å of the higher symmetry of space group Cmmm."]}, "run_times": {"relaxation_and_ground_state": ["The learned potential PET-OMat, first guess at the structure, which DFT may not use (6 atoms): 7 s on 4 vCPUs (AMD EPYC).", "r²SCAN single point, 2 runs (6 atoms, spin-polarised): 2.7 min (162 k-points) and 5.5 min (480 k-points, light settings) on 4 vCPUs (AMD EPYC).", "r²SCAN relaxation, 8 runs (spin-polarised): from 11 s (6 atoms, 450 k-points, 3 steps) to 63 s (6 atoms, 630 k-points, 21 steps) on 16 vCPUs (AMD EPYC), summing to 4.1 min.", "r²SCAN single point, 40 runs (spin-polarised): from 15 s (6 atoms, 450 k-points, light settings) to 65 s (12 atoms, 240 k-points, light settings) on 4 vCPUs (AMD EPYC), summing to 19 min.", "r²SCAN single point, 15 runs (12 atoms, spin-polarised): from 9 s (240 k-points, light settings) to 20 s (560 k-points) on 16 vCPUs, summing to 3.2 min.", "r²SCAN single point with band energies (12 atoms, 560 k-points, bands at 249 k-points, spin-polarised): 37 s on 16 vCPUs (AMD EPYC).", "Together these used 3.9 vCPU-hours."]}}